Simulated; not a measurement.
{"formula": "WNi2Ru", "space_group": "P4/mmm", "property": "optical response and colour of a metal", "method": {"name": "r²SCAN", "program": "dft", "known_error": "In our tests on 21 metals, its reflectance near 633 nm missed the measured one by 4 percentage points in the median, but by 19 to 28 in copper, TiN and AuAl₂, and in an earlier test by 38 in VN."}, "notes": ["The spectrum is that of independent particles, without local fields or spin–orbit coupling. The free electrons' damping isn't calculated, but taken as 0.1 eV. The transitions between bands are smeared by 0.1 eV, and their lifetimes, which would smooth peaks and dips, are left out.", "A reflectance is a flat surface's at normal incidence, and the colour is that of its mirror reflection in daylight. They and ε are means over polarisations. The film is free-standing and has that mean ε, and the sunlight is AM1.5G. The sphere is far smaller than the wavelength, and a value for a range is a mean over photon energy. The dip is the lowest clear local minimum from 390 to 750 nm, and its place is only rough.", "The lowest plasmon is taken as the first energy at which ε₁ rises through zero with an ε₂ under 2, or under 5 if that zero is sharp. The strongest peak of energy loss can lie far higher. Over 8 eV ε₁ often grazes zero, so the plasmon can be many eV wide, and another zero could have counted. Its energy hasn't been tested against measurement."], "structure": {"cell": {"a": 3.634, "c": 3.781}, "sites": [["W", "1a", 0, 0, 0], ["Ni", "2e", 0, 0.5, 0.5], ["Ru", "1c", 0.5, 0.5, 0]], "relaxed_in": "r²SCAN", "starting_structure": "a calculated one from the Alexandria database"}, "values": {"unscreened_plasma_energy_of_free_electrons_eV": 4.28, "least_unscreened_plasma_energy_over_polarisations_eV": 4.18, "polarisation_of_plasmon_and_onset": "none, as they are those of the mean ε", "lowest_plasmon_eV": 9.56, "interband_onset_eV": null, "reflectance_percent": {"450 nm": 61, "550 nm": 64, "633 nm": 68, "650 nm": 67}, "permittivity_at_633_nm": {"ε1": -5.5, "ε2": 45}, "dip_in_reflectance": {"wavelength_nm": 420, "reflectance_percent": 60}, "interband_ε2": {"0.5 eV": 71, "0.75 eV": 54, "1 eV": 57, "1.25 eV": 71, "1.5 eV": 55, "2 eV": 44, "3 eV": 29, "5 eV": 8.2}, "plasmonic_quality_−ε1/ε2_at_633_nm": 0.12, "colour_CIELAB": {"L*": 84, "a*": 2, "b*": 3, "C*": 4}, "sunlight_absorbed_by_an_opaque_piece_percent": 34, "daylight_through_a_10_nm_film_percent": 11, "width_of_hyperbolic_range_eV": 0.0, "absorption_of_a_small_sphere_in_water_um2_per_um3": {"400 to 700 nm": 8.1, "700 to 1350 nm": 2.4}, "mean_interband_ε2_from_800_to_2500_nm": 61}, "ground_state": {"method": "r²SCAN", "program": "dft", "energy_above_hull_meV_per_atom": 53, "magnetic_order": "none"}, "notes_on_the_results": {"notes": ["The free electrons' plasma energy is 4.28 eV (4.2 across c and 4.5 along c). The mean ε₁ first rises through zero at 0.56 eV, but with an ε₂ of 78 that is too damped to count as a plasmon. The lowest zero that is sharp, or has little loss, is the plasmon at 9.56 eV.", "Up to 8 eV, the mean ε₂ of the transitions between bands has a local peak of 80 at 1.2 eV. It is already over 1 at 0.3 eV, the lowest energy that is looked at, so no onset is given. A clear window, in which it stays under 1 just above the plasmon, is looked for only where the plasmon lies under 5 eV.", "At 633 nm, by axis, ε is −12 + 48i across c and 7.3 + 41i along c. Depending on the polarisation, it reflects 71% across c and 62% along c, a contrast of 8 points by the unrounded values.", "The absorption of a small sphere of it in water has no strong, clear peak between 0.5 and 5 eV, but rises to 38 μm² per μm³ by 5 eV. The sphere's plasmon needs ε₁ near −3.5 and a small ε₂.", "From 2.22 eV to 2.83 eV, ε₁ is negative for one polarisation and positive for another, and that is the widest of several such stretches. But to count as hyperbolic it has to be larger in size than ε₂ in both, and no such range is 0.05 eV wide. Within that stretch it comes nearest at 2.60 eV, where ε is −3.9 + 29i across c and 4.0 + 30i along c."]}, "run_times": {"this_property": ["r²SCAN single point with independent-particle optics (4 atoms, 1,134 k-points, 567-point k-mesh for the optics, 72 bands, k·p interpolation between the k-points): 74 s on 4 vCPUs (Intel Xeon)."]}}